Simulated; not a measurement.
{"formula": "Tl2ZnFeF6", "space_group": "Immm", "property": "band gap", "method": {"name": "HSE06, without phonons or spin–orbit coupling, but for the values that name the coupling", "program": "dft", "known_error": "In our tests on 44 magnetic insulators of 3d metals, HSE06 missed the measured gap, mostly an edge of absorption, by 0.7 eV on average, and was usually too wide."}, "notes": ["Whether the gap is direct is judged in the zone of the magnetic cell, which is twice as large as the crystal's primitive cell and folds its bands.", "Excitations within a partly filled d shell can absorb light far below this gap.", "That is with the moments along c, and is only an estimate, since a magnet's band edges may be other states in the two methods.", "The remaining notes are on the crystal's structure and ground state.", "r²SCAN+U can choose the wrong magnetic order, or give one to a crystal that really has none."], "values": {"band_gap_eV": 3.2, "gap_type": "direct", "least_direct_gap_eV": 3.2, "band_gap_with_spin_orbit_eV": 3.04, "sizes_of_the_largest_moments_within_atomic_spheres_μB": {"Fe": 3.51}}, "structure": {"cell": {"a": 5.802, "b": 5.902, "c": 8.362}, "sites": [["Tl", "4i", 0, 0, 0.2519], ["Zn", "2b", 0, 0.5, 0.5], ["Fe", "2d", 0.5, 0, 0.5], ["F", "4j", 0.5, 0, 0.2436], ["F", "8n", 0.2476, 0.2457, 0]], "relaxed_in": "r²SCAN+U (U = 2.5 eV on Fe)", "starting_structure": "a calculated one from the Alexandria database"}, "ground_state": {"method": "r²SCAN+U", "program": "dft", "energy_above_hull_meV_per_atom": 0, "band_gap_eV": 2.67, "band_gap_with_spin_orbit_eV": 2.51, "magnetic_order": "antiferromagnetic"}, "notes_on_the_results": {"notes": ["The gap with spin–orbit coupling is HSE06's, less the 0.16 eV that the coupling takes from the gap in r²SCAN+U on this structure."]}, "run_times": {"this_property": ["HSE06 single point with band energies (20 atoms, 30 k-points, bands at 4 k-points, spin-polarised): 59 s on 16 vCPUs (Intel Xeon)."]}}